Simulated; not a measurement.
{"formula": "Zr6IrPt", "space_group": "I4/mmm", "property": "relaxed structure and formation energy", "method": {"name": "r²SCAN", "program": "dft", "known_error": "On alloys and other crystals with few anions or none in our tests, it missed measured formation enthalpies by 0.05 eV per atom and volumes by 1.5% on average. Its competing phases and elements may have used any of our builds. Put on one zero, their energies agreed within 0.13 meV per atom in nine of ten, but about one magnetic run in fifty ended in another state."}, "notes": ["A learned potential took the relaxation's first steps, and DFT finished it. No distortion of lower symmetry was looked for, except any that an order of spins or orbitals brings, so the crystal may be unstable against one.", "The values with spin–orbit coupling rest on a further run, with no atom moved. All the others leave it out.", "The hull is built from a list of measured and predicted phases of these elements, in the same method. Most of those were relaxed by a learned potential and then loosely by DFT, which in a few left the potential's cell as it was.", "In our tests the cohesive energies of 22 transition metals missed by 0.4 eV per atom on average, and a compound carries its elements' errors in proportion.", "The states at the Fermi level are averaged over about 0.1 eV.", "A label such as Zr1 counts that element's sites, in the structure's order.", "The formation energy is relative to ω-Zr (lower in r²SCAN than its usual form), fcc Ir and fcc Pt.", "Our list of phases has no other structure of this formula, so none was compared."], "structure": {"cell": {"a": 4.739, "c": 14.601}, "sites": [["Zr", "4e", 0, 0, 0.2493], ["Zr", "8g", 0, 0.5, 0.1101], ["Ir", "2a", 0, 0, 0], ["Pt", "2b", 0, 0, 0.5]], "relaxed_in": "r²SCAN", "before_relaxation": {"source": "a calculated one from the Alexandria database", "space_group": "I4/mmm", "cell": {"a": 4.759, "c": 14.586}, "sites": [["Zr", "4e", 0, 0, 0.2494], ["Zr", "8g", 0, 0.5, 0.1111], ["Ir", "2a", 0, 0, 0], ["Pt", "2b", 0, 0, 0.5]]}}, "values": {"formation_energy_eV_per_atom": -0.518, "energy_above_hull_meV_per_atom": 84, "cohesive_energy_eV_per_atom": 6.39, "band_gap_eV": 0.0, "states_at_fermi_level_per_eV_per_atom": 0.8, "unenhanced_sommerfeld_coefficient_mJ_per_K2_per_mol_of_atoms": 1.89, "density_g_per_cm3": 9.46, "volume_Å3_per_atom": 20.5, "magnetic_order": "none", "formation_energy_with_spin_orbit_eV_per_atom": -0.51, "band_gap_with_spin_orbit_eV": 0.0, "states_at_fermi_level_with_spin_orbit_per_eV_per_atom": 0.84, "dimensions_of_bonding": 3, "is_polar": false, "nearest_neighbours_Å": {"Zr–Ir": 2.86, "Zr–Pt": 2.86, "Zr–Zr": 3.12}, "neighbours": {"Zr1": "12 Zr (4 at 3.12, 4 at 3.13 and 4 at 3.35 Å)", "Zr2": "2 Ir at 2.86 Å, 2 Pt at 2.86 Å and 9 Zr at 3.12 to 3.35 Å", "Ir": "8 Zr at 2.86 Å and 4 Pt at 3.35 Å", "Pt": "8 Zr at 2.86 Å and 4 Ir at 3.35 Å"}, "lowest_mixture_of_other_formulas": [{"formula": "Zr3Pt", "space_group": "I-42m", "share_of_atoms": 0.5, "formation_energy_eV_per_atom": -0.63, "structure_is_from": "our own calculations"}, {"formula": "Zr2Ir", "space_group": "Pnma", "share_of_atoms": 0.375, "formation_energy_eV_per_atom": -0.765, "structure_is_from": "Alexandria"}, {"formula": "Zr", "share_of_atoms": 0.125}], "energy_above_that_mixture_meV_per_atom": 84}, "notes_on_the_results": {"notes": ["No lower state came from starting with parallel or opposed spins."]}, "run_times": {"relaxation_and_ground_state": ["The learned potential PET-MAD, first guess at the structure, which DFT may not use (8 atoms): 15 s on 4 vCPUs (AMD EPYC).", "r²SCAN single point, 13 runs: from 7 s (8 atoms, 243 k-points, light settings) to 36 s (16 atoms, 128 k-points, spin-polarised, light settings) on 4 vCPUs (AMD EPYC), summing to 3.8 min.", "r²SCAN relaxation (8 atoms, 243 k-points, 6 steps): 16 s on 4 vCPUs (AMD EPYC).", "r²SCAN single point with band energies (8 atoms, 288 k-points, bands at 128 k-points): 17 s on 4 vCPUs (AMD EPYC).", "r²SCAN single point with density of states (8 atoms, 147 k-points, 1,176-point k-mesh for the density of states): 15 s on 4 vCPUs (AMD EPYC).", "r²SCAN+SOC single point with density of states (8 atoms, 147 k-points, 1,176-point k-mesh for the density of states): 19 s on 16 vCPUs (AMD EPYC).", "Together these used 24 vCPU-minutes."]}}